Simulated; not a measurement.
{"formula": "Zn3TeS2", "space_group": "Cc", "property": "Bader charges", "method": {"name": "r²SCAN, with Bader's analysis of the density", "program": "our DFT code", "known_error": "In our tests on over 100 crystals, our DFT code's and VASP's mean charges of an element differed by 0.01 e in the median, and by about 0.3 e at most, in perchlorates, where our DFT code's match a calculation with all the electrons."}, "notes": ["Sites are numbered by element in the order of the structure's list, and are given only where an element's atoms differ by 0.05 e or more.", "A Bader charge is not an oxidation state: in a salt it's usually smaller, and in an alloy it also counts how the atoms share the space.", "Our own script averages the atoms' charges, and gives any maximum of the density on a bond between two like atoms of a non-metal or metalloid to those atoms.", "The values leave out spin–orbit coupling.", "The remaining notes are on the crystal's structure and ground state.", "The gap in r²SCAN is typically 20 to 30% too narrow, by our tests."], "structure": {"cell": {"a": 6.892, "b": 11.947, "c": 6.883, "beta": 109.35}, "sites": [["Zn", "4a", 0, 0.0813, 0], ["Zn", "4a", 0.0364, 0.2355, 0.5024], ["Zn", "4a", 0.0448, 0.3992, 0.0326], ["Te", "4a", 0.4021, 0.0859, 0.1348], ["S", "4a", 0.4005, 0.2568, 0.6369], ["S", "4a", 0.4021, 0.4171, 0.1359]], "relaxed_in": "r²SCAN", "starting_structure": "a calculated one from the Alexandria database"}, "values": {"mean_charges_e": {"Zn": 0.85, "Te": -0.62, "S": -0.96}, "charges_of_unlike_sites_e": {"Zn1": 0.88, "Zn2": 0.88, "Zn3": 0.78}, "mean_basin_volumes_Å3": {"Zn": 14.3, "Te": 36.9, "S": 26.9}}, "ground_state": {"method": "r²SCAN", "program": "our DFT code", "energy_above_hull_meV_per_atom": 42, "magnetic_order": "none"}, "run_times": {"this_property": ["Our DFT code, r²SCAN single point with Bader charges (12 atoms, 160 k-points): 42 s on 4 vCPUs (Intel Xeon)."]}}